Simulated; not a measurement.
{"material": "amorphous SiO₂/largely crystalline HfO₂ with an oxide layer of V, at 3.6×10¹⁴ cations/cm²", "family": "thinner and thicker dipole layers between amorphous silica and largely crystalline hafnia", "design": {"dopant": "V", "codopant": null, "share": 50, "cations": 4}, "added_cations_1e14_per_cm2": {"V": 3.63}, "method": "Learned potentials made this structure. NEP89 quenched the two films, and PET-MAD relaxed them, and then, with every mass set to 25 u, melted the middle of the stack at 5000 K, held it at 3200 K for 4.5 ps, cooled it to 1400 K in 9 ps and then to 100 K, and relaxed it. r²SCAN at 500 eV (PAW, Γ point, dipole correction) then relaxed it for up to 12 steps, towards 0.12 eV/Å. Atoms tagged 0 stayed where the potentials put them, and those tagged 2 moved as one body. The undoped stacks' and crystalline oxides' values were calculated beforehand in the DFT code, with the same PAW files. A threshold shift is the vacuum step of a blank, which is the same stack with a layer of HfO₂, less this stack's. The blank's layer has as many cations as this one. What HSE06 adds to the blank is taken from a blank with eight. No cell was tested for whether bonds still join the silica to the hafnia.", "check_against_measurements": "At this dose the method failed its check. With La, Al and Y, mean shifts from the blank were 0.165 V off, where predicting no shift gives 0.166, though the three came out in the measured order. From the stack with no layer, which wasn't the check's zero, they were 0.05 V off. The measured values were interpolated or scaled from other doses, and the other elements and quantities are unchecked at this one. No measured shift was compared for V.", "limits": "There is no silicon channel, gate metal or fixed charge, and the layer was put at the interface by hand. The potentials have no explicit long-range electrostatics. PET-MAD's energies favour large dipoles more than r²SCAN's do, so it probably exaggerates differences between layers. The slab's free faces can set its gap. The melt's height is fixed by an assumed volume for each oxide, which the added thickness mostly repeats.", "note": "This is one small glass. Its step scatters from glass to glass by 0.6 to 1.2 V, depending on the layer, so only the mean of many is a prediction. A state's shares are as the DFT code divides it among the atoms, and another division would give other shares.", "zero_of_the_shifts": "The blank only adds HfO₂ to HfO₂, which should shift nothing, yet its vacuum step lies 0.21 ± 0.05 V from that of the stack with no layer, for an unknown cause. So the zero of these shifts is unsure by about that much, and those from the blank were mostly more negative than the measured ones. This layer's mean shift is negative from the blank and positive from the stack with no layer, so the calculation doesn't show which way it moves a threshold.", "threshold_shift_of_all_cells_V": {"mean": -0.183, "standard_error": 0.064, "cells": 127, "mean_from_the_stack_with_no_layer": 0.032}, "r2SCAN": {"vacuum_step_hafnia_less_silica_eV": -1.0, "slab_gap_eV": 1.809, "highest_filled_state_shares": {"Si": 0.0, "O": 0.93, "Hf": 0.06, "V": 0.01}, "lowest_empty_state_shares": {"Si": 0.0, "O": 0.24, "Hf": 0.03, "V": 0.73}, "threshold_shift_V": -0.807, "largest_force_left_eV_per_angstrom": 0.085, "dopants": {"V": {"effective_coordination_number": 3.99, "oxygen_bond_angstrom": 1.728, "share_of_its_oxygens_on_Si": 0.38, "share_of_its_oxygens_on_Hf": 0.44}}, "Si_O_Si_bridges": 42, "oxygens_on_one_Si": 12, "O_O_bonds": 0}, "structure_from_the_learned_potentials": {"cell_angstrom": [10.5, 10.5, 28.0], "elements": "Si O O Si O O Si O O O O O O O O O O O Si Si O Si O O O O Si Si O O Si O O Si Si O Si O Si Si O O O O Si Si O O O O O O O Si Si O O O Si Si Si O O Si O O O Si O O O Si O Hf Hf O Hf O O O Hf O O Hf O O O O O O Hf Hf Hf O O O O Hf O Hf Hf O O Hf Hf O O Hf O Hf Hf O Hf O Hf O Hf O O O O O Hf O O Hf O O O Hf O O O O O O O O O O O Hf O Hf V V O V O O O O V O O O O O", "tags": "11011001011100100110111101100100010001010000011110010010001101101000101011122212211221222112121122221112122112222112111122112212112121122122111211111111111111", "positions_angstrom": [[4.263, 9.626, 11.373], [3.66, 6.725, 9.679], [6.627, 9.704, 5.344], [10.251, 3.822, 11.286], [7.657, 6.219, 12.498], [6.718, 4.893, 7.538], [4.509, 2.993, 8.251], [5.879, 2.932, 9.112], [7.6, 8.615, 7.636], [0.707, 0.782, 12.477], [5.404, 5.631, 11.303], [7.313, 9.852, 10.163], [5.556, 5.339, 5.2], [1.045, 4.351, 5.861], [4.21, 9.761, 9.763], [8.348, 3.036, 8.201], [1.243, 9.675, 5.475], [7.541, 4.716, 10.127], [0.467, 6.57, 11.667], [0.204, 8.68, 6.251], [4.585, 8.077, 11.682], [7.114, 10.285, 11.747], [2.756, 10.007, 11.814], [0.881, 7.261, 10.236], [4.457, 6.346, 7.32], [7.947, 1.032, 12.232], [4.997, 6.994, 10.554], [7.862, 9.688, 6.421], [9.864, 2.401, 6.164], [1.362, 3.707, 10.887], [4.021, 10.445, 8.36], [7.293, 3.114, 5.753], [2.915, 6.08, 5.227], [0.944, 2.612, 9.718], [3.371, 5.82, 8.383], [4.822, 3.277, 6.671], [7.117, 3.914, 8.781], [9.862, 2.657, 10.216], [1.555, 5.878, 6.117], [6.883, 5.051, 11.6], [3.652, 4.265, 8.8], [3.831, 10.454, 5.24], [1.917, 5.953, 7.698], [3.85, 1.557, 8.45], [6.113, 4.17, 6.199], [1.412, 0.13, 11.167], [6.295, 7.492, 9.684], [9.675, 1.447, 14.631], [5.488, 10.492, 11.953], [1.891, 1.73, 6.093], [5.171, 9.845, 7.379], [1.745, 1.26, 10.045], [8.015, 0.734, 6.909], [0.844, 2.901, 6.598], [5.068, 1.737, 15.443], [9.223, 9.119, 5.743], [2.683, 10.059, 7.525], [0.941, 3.118, 8.211], [0.031, 8.439, 9.437], [7.5, 8.501, 9.262], [2.395, 0.167, 6.038], [1.639, 5.954, 12.632], [7.594, 8.972, 12.675], [8.362, 2.306, 6.73], [0.357, 9.7, 10.403], [4.749, 7.971, 5.321], [0.517, 7.113, 5.86], [4.431, 6.442, 5.706], [8.994, 7.95, 9.627], [0.293, 8.938, 7.858], [8.543, 7.559, 14.917], [5.069, 9.499, 5.78], [10.265, 9.155, 17.089], [6.505, 2.178, 18.648], [8.792, 7.557, 17.198], [3.598, 9.18, 20.98], [4.716, 7.432, 21.269], [6.08, 0.429, 22.741], [7.454, 5.831, 16.917], [3.597, 5.685, 20.981], [4.713, 0.431, 21.266], [10.062, 7.608, 12.572], [8.23, 3.751, 15.159], [7.379, 9.174, 22.37], [3.598, 2.183, 20.979], [10.006, 5.779, 17.136], [8.848, 5.678, 20.981], [6.125, 2.175, 20.783], [8.523, 0.425, 22.792], [4.902, 7.455, 19.198], [0.729, 5.653, 18.709], [2.13, 9.179, 22.374], [3.726, 0.296, 17.415], [3.274, 3.933, 22.793], [0.065, 1.93, 17.139], [2.987, 2.244, 17.421], [8.523, 3.923, 22.79], [4.713, 3.934, 21.267], [8.528, 7.427, 22.798], [7.376, 2.174, 22.367], [1.266, 2.277, 18.588], [10.175, 7.491, 19.097], [9.752, 3.203, 12.724], [2.128, 2.181, 22.369], [3.664, 4.111, 16.988], [0.832, 3.931, 22.743], [8.85, 9.174, 20.98], [6.275, 5.718, 18.554], [2.16, 0.364, 18.778], [9.967, 7.426, 21.272], [9.963, 3.926, 21.267], [0.879, 9.17, 20.79], [7.378, 5.675, 22.37], [10.209, 0.289, 19.176], [6.462, 9.304, 18.688], [3.28, 7.433, 22.8], [1.069, 9.124, 18.61], [7.582, 0.469, 19.035], [1.553, 3.086, 14.09], [4.974, 0.389, 19.158], [6.126, 9.173, 20.785], [6.086, 7.427, 22.743], [7.738, 2.5, 13.689], [10.221, 3.909, 19.128], [6.082, 3.929, 22.741], [2.128, 5.682, 22.373], [7.445, 7.477, 18.791], [0.875, 2.175, 20.785], [3.872, 0.656, 15.408], [9.103, 0.472, 17.535], [6.126, 5.676, 20.785], [5.544, 1.464, 17.022], [0.876, 5.675, 20.787], [8.029, 2.18, 17.288], [4.987, 8.98, 17.298], [3.274, 0.432, 22.791], [8.847, 2.174, 20.977], [6.286, 1.472, 14.452], [0.836, 7.426, 22.748], [0.832, 0.431, 22.742], [4.481, 6.167, 17.12], [8.676, 4.14, 16.997], [7.442, 4.077, 18.74], [9.964, 0.425, 21.267], [3.816, 7.635, 17.788], [0.283, 2.024, 13.589], [2.307, 7.176, 18.671], [8.442, 7.58, 13.262], [6.839, 3.738, 12.479], [9.913, 5.372, 11.273], [2.531, 5.208, 15.52], [0.045, 5.27, 14.633], [1.518, 4.944, 14.186], [7.773, 9.367, 17.085], [2.639, 8.965, 17.173], [4.939, 3.992, 18.714], [2.087, 4.297, 18.275], [4.65, 3.305, 15.47]]}, "structure_after_r2SCAN": {"cell_angstrom": [10.5, 10.5, 28.0], "elements": "Si O O Si O O Si O O O O O O O O O O O Si Si O Si O O O O Si Si O O Si O O Si Si O Si O Si Si O O O O Si Si O O O O O O O Si Si O O O Si Si Si O O Si O O O Si O O O Si O Hf Hf O Hf O O O Hf O O Hf O O O O O O Hf Hf Hf O O O O Hf O Hf Hf O O Hf Hf O O Hf O Hf Hf O Hf O Hf O Hf O O O O O Hf O O Hf O O O Hf O O O O O O O O O O O Hf O Hf V V O V O O O O V O O O O O", "tags": "11011001011100100110111101100100010001010000011110010010001101101000101011122212211221222112121122221112122112222112111122112212112121122122111211111111111111", "positions_angstrom": [[4.164, 9.646, 11.372], [3.606, 6.779, 9.646], [6.627, 9.704, 5.344], [10.162, 3.849, 11.248], [7.561, 6.267, 12.4], [6.718, 4.893, 7.538], [4.509, 2.993, 8.251], [5.879, 2.936, 9.109], [7.6, 8.615, 7.636], [0.64, 0.913, 12.472], [5.319, 5.655, 11.209], [7.21, 9.968, 10.069], [5.556, 5.339, 5.2], [1.045, 4.351, 5.861], [4.127, 9.745, 9.759], [8.348, 3.036, 8.201], [1.243, 9.675, 5.475], [7.527, 4.753, 10.099], [0.367, 6.627, 11.631], [0.204, 8.68, 6.251], [4.505, 8.102, 11.684], [6.994, 10.364, 11.658], [2.667, 10.029, 11.833], [0.827, 7.311, 10.216], [4.457, 6.346, 7.32], [7.799, 1.097, 12.208], [4.933, 7.054, 10.53], [7.862, 9.688, 6.421], [9.864, 2.401, 6.164], [1.289, 3.746, 10.901], [4.021, 10.445, 8.36], [7.293, 3.114, 5.753], [2.915, 6.08, 5.227], [0.919, 2.642, 9.728], [3.371, 5.82, 8.383], [4.822, 3.277, 6.671], [7.117, 3.914, 8.781], [9.825, 2.668, 10.177], [1.555, 5.878, 6.117], [6.791, 5.094, 11.529], [3.652, 4.265, 8.8], [3.831, 10.454, 5.24], [1.917, 5.953, 7.698], [3.85, 1.557, 8.45], [6.113, 4.17, 6.199], [1.348, 0.197, 11.192], [6.244, 7.567, 9.689], [9.38, 1.421, 14.547], [5.38, 10.546, 11.904], [1.891, 1.73, 6.093], [5.171, 9.845, 7.379], [1.727, 1.3, 10.061], [8.015, 0.734, 6.909], [0.844, 2.901, 6.598], [4.468, 2.028, 15.144], [9.223, 9.119, 5.743], [2.683, 10.059, 7.525], [0.941, 3.118, 8.211], [-0.014, 8.502, 9.442], [7.449, 8.569, 9.257], [2.395, 0.167, 6.038], [1.535, 6.043, 12.618], [7.476, 9.018, 12.515], [8.362, 2.306, 6.73], [0.305, 9.767, 10.406], [4.749, 7.971, 5.321], [0.517, 7.113, 5.86], [4.431, 6.442, 5.706], [8.942, 8.052, 9.664], [0.293, 8.938, 7.858], [8.266, 7.679, 14.782], [5.069, 9.499, 5.78], [9.724, 9.394, 16.841], [5.891, 2.349, 18.384], [8.287, 7.664, 17.024], [2.993, 9.389, 20.698], [4.111, 7.64, 20.986], [5.476, 0.638, 22.459], [7.033, 5.943, 16.738], [2.992, 5.894, 20.698], [4.108, 0.639, 20.984], [9.953, 7.681, 12.509], [8.07, 3.855, 14.996], [6.774, 9.383, 22.087], [2.993, 2.392, 20.696], [9.567, 5.934, 16.864], [8.244, 5.886, 20.698], [5.52, 2.384, 20.5], [7.918, 0.633, 22.509], [4.313, 7.738, 18.912], [0.274, 5.856, 18.426], [1.526, 9.388, 22.091], [3.125, 0.504, 17.087], [2.669, 4.141, 22.51], [-0.684, 2.38, 16.955], [2.251, 2.415, 17.045], [7.918, 4.132, 22.508], [4.108, 4.142, 20.984], [7.923, 7.635, 22.515], [6.771, 2.383, 22.085], [0.648, 2.461, 18.363], [9.612, 7.672, 18.806], [9.569, 3.215, 12.643], [1.523, 2.39, 22.086], [3.09, 4.24, 16.839], [0.227, 4.14, 22.46], [8.245, 9.383, 20.697], [5.78, 5.854, 18.287], [1.583, 0.565, 18.482], [9.362, 7.635, 20.99], [9.358, 4.135, 20.985], [0.274, 9.378, 20.507], [6.773, 5.884, 22.087], [9.649, 0.566, 18.88], [5.869, 9.457, 18.403], [2.675, 7.642, 22.517], [0.528, 9.32, 18.32], [6.99, 0.629, 18.762], [1.161, 3.256, 14.192], [4.377, 0.563, 18.84], [5.522, 9.381, 20.503], [5.481, 7.635, 22.46], [7.462, 2.551, 13.657], [9.625, 4.16, 18.855], [5.477, 4.138, 22.458], [1.523, 5.89, 22.09], [6.861, 7.636, 18.565], [0.27, 2.383, 20.502], [3.325, 0.886, 15.068], [8.479, 0.642, 17.275], [5.521, 5.885, 20.502], [4.835, 1.787, 16.758], [0.271, 5.884, 20.504], [7.324, 2.288, 16.946], [4.435, 9.154, 16.938], [2.669, 0.641, 22.509], [8.242, 2.382, 20.694], [5.796, 1.794, 14.288], [0.232, 7.634, 22.465], [0.227, 0.64, 22.46], [4.012, 6.315, 16.909], [8.316, 4.15, 16.906], [6.9, 4.181, 18.53], [9.359, 0.634, 20.985], [3.308, 7.822, 17.47], [0.039, 2.081, 13.602], [1.764, 7.382, 18.356], [8.309, 7.646, 13.136], [6.691, 3.779, 12.38], [9.849, 5.408, 11.221], [1.853, 5.497, 15.669], [-0.379, 5.474, 14.293], [1.144, 5.116, 14.166], [7.225, 9.492, 16.849], [2.086, 9.171, 16.885], [4.392, 4.135, 18.487], [1.609, 4.396, 18.285], [3.97, 3.575, 15.164]]}, "run_times": ["melt and quench of 2 cells with the learned potential PET-MAD, 64 runs (158 atoms): 4,164 to 5,514 s each on 4 vCPUs (AMD EPYC).", "r²SCAN relaxation, 128 runs (158 atoms): 107 to 878 s each on 16 vCPUs (AMD EPYC, Intel Xeon).", "HSE06 single point, 4 runs (158 atoms): 490 to 1,251 s each on 16 vCPUs (AMD EPYC, Intel Xeon)."]}